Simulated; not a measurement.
{"formula": "Rb2KVF6", "space_group": "C2/m", "property": "magnetic ordering temperature, exchange couplings and magnons", "method": {"name": "r²SCAN+U (U = 1 eV on V) fit to collinear orders' energies, with a classical Monte Carlo", "program": "The DFT code and UppASD 6.0.2", "known_error": "On oxides and fluorides with a U it was mostly too low, and came within a quarter of the measured ordering temperature for 7 of 9 in our first test but only 1 of 11 in a second, where it gave 0.1 to 2 times the measured one, and it was far too high for a ferromagnetic iodide."}, "notes": ["These values belong to the calculated collinear order, which may well not be the real one, and another order would have others.", "The couplings are from the energies of collinear orders, with the relaxed crystal held. 18 runs were made, in cells of up to 40 atoms. The k-meshes have 16 to 36 points.", "The remaining notes are on the crystal's structure and ground state.", "In our tests on five chlorides and bromides, the gap in r²SCAN with a U was up to 1.5 eV too narrow. We have tested no fluoride, whose gap may be several eV too narrow.", "r²SCAN+U can choose the wrong magnetic order, or give one to a crystal that really has none.", "With a U, an order of the d orbitals can distort a crystal far more than it really does."], "caution": "The crystal's structure or ground state is in some doubt; see the notes after the results.", "structure": {"cell": {"a": 10.818, "b": 6.192, "c": 6.372, "beta": 125.36}, "sites": [["Rb", "4i", 0.2466, 0, 0.7453], ["K", "2a", 0, 0, 0], ["V", "2d", 0, 0.5, 0.5], ["F", "4i", 0.2843, 0, 0.2267], ["F", "8j", 0.0316, 0.2786, 0.3181]], "relaxed_in": "r²SCAN+U (U = 1 eV on V)", "starting_structure": "a measured one from the Crystallography Open Database"}, "values": {"curie_temperature_K": null}, "ground_state": {"method": "r²SCAN+U", "program": "dft", "energy_above_hull_meV_per_atom": 0, "magnetic_order": "ferromagnetic", "kind_of_order_is_decided_in_this_method": false}, "notes_on_the_results": {"notes": ["They are fitted to E = −Σ J e·e over pairs of unit vectors, so a positive J favours parallel spins. There are 6 couplings, out to 8.9 Å, which take in those of longer bonds. Of the couplings, 2 are too small to tell from none, and taken as none. The fit misses the energies by 0.00 meV per spin, where those energies span 0.03 meV per spin. The spins are V 2.0 μB, by the orders' net moments.", "No coupling reaches 0.01 meV, so its spins are as good as free, and there are no values.", "The remaining notes are on the crystal's structure and ground state.", "The crystal's relaxation began in space group Fm-3m with 10 atoms in the primitive cell, and didn't keep that symmetry.", "The magnetic order is undecided, since the lowest states are too close to rank with confidence."]}, "run_times": {"this_property": ["r²SCAN+U single point, 6 runs (20 atoms, spin-polarised): from 20 s (30 k-points) to 28 s (36 k-points) on 4 vCPUs (AMD EPYC), summing to 2.5 min.", "r²SCAN+U single point, 12 runs (spin-polarised): from 13 s to 38 s (both of those: 40 atoms, 18 k-points) on 16 vCPUs, summing to 4.2 min.", "Together these used 77 vCPU-minutes."]}}